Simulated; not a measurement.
{"material": "amorphous SiO₂/largely crystalline HfO₂ with an oxide layer of 75% Al and 25% Gd", "family": "dipole layers between amorphous silica and largely crystalline hafnia", "design": {"dopant": "Al", "codopant": "Gd", "share": 25}, "added_cations_1e14_per_cm2": {"Al": 5.44, "Gd": 1.81}, "method": "Learned potentials made this structure. NEP89 quenched the two films, and PET-MAD relaxed them, and then, with every mass set to 25 u, melted the middle of the stack at 5000 K, held it at 3200 K for 4.5 ps, cooled it to 1400 K in 9 ps and then to 100 K, and relaxed it. r²SCAN in VASP at 420 eV (PAW, Γ point, dipole correction) then relaxed it for up to 12 steps, towards 0.12 eV/Å. Atoms tagged 0 stayed where the potentials put them, and those tagged 2 moved as one body. A threshold shift is the vacuum step of a blank, which is the same stack with a layer of HfO₂, less this stack's. The learned potential is poor for open 4f shells, so it melted Y in place of Gd, and only the DFT relaxation tells the two apart. There Gd is trivalent, with its 4f electrons held in the core, so their levels are left out of the gap. Our DFT code has no PAW file of Eu, Gd or Yb with 4f in the core, so VASP calculated these cells. The undoped ones are our DFT code's.", "check_against_measurements": "This method missed its check: for six elements, differences between mean shifts were 0.32 V off, where 0.25 was allowed and predicting no change gives 0.44. That supports a large change's direction, and not its size. The other quantities are unchecked. Measured with Al alone, in other stacks: +40 mV for each 10¹⁴/cm² (Suarez-Segovia et al., IEEE Electron Device Letters), and +0.12 V for 0.56 nm of its oxide (Zheng et al., IEEE Transactions on Electron Devices, 2022). Measured with Gd alone, in other stacks: about −0.35 V from a cap of unknown dose, though +0.11 V without the gate's silicon overlayer (Caraveo-Frescas et al., Applied Physics Letters, 2012).", "limits": "There is no silicon channel, gate metal or fixed charge, and the layer was put at the interface by hand. The potentials have no explicit long-range electrostatics. PET-MAD's energies favour large dipoles more than r²SCAN's do, so it probably exaggerates differences between layers. The slab's free faces can set its gap. The melt's height is fixed by an assumed volume for each oxide, which the added thickness mostly repeats.", "note": "This is one small glass. Its step scatters from glass to glass by 0.6 to 1.2 V, depending on the layer, so only the mean of many is a prediction. A state's shares are of its weight inside VASP's PAW spheres, and another division would give other shares.", "zero_of_the_shifts": "The blank only adds HfO₂ to HfO₂, which should shift nothing, yet its vacuum step lies 0.26 ± 0.05 V from that of the stack with no layer, for an unknown cause. So the zero of these shifts is unsure by about that much, and those from the blank were mostly more negative than the measured ones. This layer's mean shift is negative from the blank and positive from the stack with no layer, so the calculation doesn't show which way it moves a threshold.", "threshold_shift_of_all_cells_V": {"mean": -0.094, "standard_error": 0.076, "cells": 127, "mean_from_the_stack_with_no_layer": 0.171}, "r2SCAN": {"vacuum_step_hafnia_less_silica_eV": -1.609, "slab_gap_eV": 3.871, "highest_filled_state_shares": {"O": 0.93, "Si": 0.0, "Hf": 0.07, "Gd": 0.0, "Al": 0.0}, "lowest_empty_state_shares": {"O": 0.15, "Si": 0.0, "Hf": 0.85, "Gd": 0.0, "Al": 0.0}, "threshold_shift_V": -0.066, "largest_force_left_eV_per_angstrom": 0.093, "dopants": {"Al": {"effective_coordination_number": 4.15, "oxygen_bond_angstrom": 1.791, "share_of_its_oxygens_on_Si": 0.5, "share_of_its_oxygens_on_Hf": 0.55}, "Gd": {"effective_coordination_number": 4.46, "oxygen_bond_angstrom": 2.219, "share_of_its_oxygens_on_Si": 0.4, "share_of_its_oxygens_on_Hf": 0.8}}, "Si_O_Si_bridges": 41, "oxygens_on_one_Si": 14, "O_O_bonds": 0}, "structure_from_the_learned_potentials": {"cell_angstrom": [10.5, 10.5, 29.0], "elements": "O O O Si O O O Si Si Si O O O O Si O O O O O O O O O O Si Si O O O Si Si O Si O O Si O O O Si Si Si O Si O O Si O O O O O O O O Si O Si O O Si Si O Si O Si Si O Si O O O Hf O O Hf O O Hf O O O Hf O O Hf Hf Hf O O Hf Hf O O O Hf Hf O O O O O O O Hf O Hf Hf Hf O O O O O O O Hf O O Hf O O Hf O Hf O O O Hf Hf O Hf O O O O O O O O Hf Hf O O Gd O Al O O Al O Al O O O O Gd O Al O O Al Al", "tags": "10011101101011011000001010011010111000100000101001110010001011000011011122122111111212222111221121222212211112121222111122112111111121211222212111111111111111111111", "positions_angstrom": [[7.337, 1.505, 14.749], [8.244, 7.063, 5.294], [1.873, 1.411, 7.113], [2.061, 4.437, 10.825], [3.705, 4.213, 14.668], [2.131, 5.981, 10.249], [1.326, 9.439, 7.382], [7.275, 6.267, 11.184], [10.167, 2.778, 9.723], [7.905, 9.722, 8.589], [7.697, 2.826, 12.314], [9.821, 8.393, 6.572], [8.562, 6.554, 12.125], [1.493, 4.321, 12.292], [4.308, 3.884, 6.502], [1.149, 3.349, 9.974], [5.945, 3.093, 10.11], [9.495, 9.501, 8.919], [7.973, 9.884, 5.379], [5.726, 4.216, 5.779], [7.394, 2.097, 5.646], [3.8, 10.243, 7.607], [9.3, 3.192, 14.486], [7.485, 3.846, 7.696], [7.578, 5.984, 9.584], [7.238, 3.66, 6.083], [0.405, 1.994, 6.862], [1.136, 4.357, 15.221], [6.346, 5.052, 11.742], [1.698, 5.361, 7.849], [1.879, 7.857, 13.506], [2.68, 9.256, 8.23], [3.586, 3.937, 10.622], [2.288, 9.85, 11.39], [9.734, 1.634, 10.858], [7.784, 0.582, 7.709], [1.443, 4.853, 6.319], [3.001, 4.612, 5.808], [5.493, 2.814, 16.448], [8.394, 4.509, 5.304], [8.338, 4.94, 8.554], [3.43, 1.327, 7.503], [1.965, 6.646, 8.788], [0.536, 7.417, 8.845], [6.89, 9.352, 11.385], [4.382, 4.26, 8.106], [9.172, 4.05, 9.646], [0.031, 8.687, 7.975], [7.431, 8.528, 7.551], [2.538, 9.644, 9.801], [2.417, 6.389, 13.867], [5.94, 10.173, 12.358], [0.649, 3.451, 6.226], [0.347, 5.81, 5.515], [6.954, 9.884, 9.861], [4.195, 2.248, 6.415], [9.213, 5.822, 5.83], [9.158, 5.789, 7.457], [6.253, 3.385, 11.715], [9.852, 1.128, 5.982], [0.681, 10.118, 11.499], [9.769, 0.296, 11.829], [8.248, 0.815, 6.155], [3.086, 7.684, 8.17], [8.273, 8.459, 6.136], [10.147, 2.132, 8.258], [2.519, 5.221, 15.021], [4.469, 3.301, 9.446], [3.798, 1.894, 8.975], [7.808, 2.92, 13.975], [9.705, 0.737, 13.38], [8.604, 9.508, 11.786], [9.166, 1.051, 21.43], [5.242, 9.888, 22.131], [7.098, 6.926, 20.783], [3.968, 2.745, 23.328], [5.441, 6.208, 21.818], [9.712, 5.89, 19.812], [8.867, 0.447, 17.225], [5.62, 6.084, 17.775], [8.334, 8.616, 14.337], [9.713, 8.046, 17.865], [9.429, 8.004, 20.97], [2.862, 7.771, 23.075], [7.143, 9.411, 19.34], [1.074, 4.421, 21.635], [5.335, 2.675, 21.788], [7.796, 1.008, 22.966], [0.404, 6.417, 21.618], [3.126, 0.516, 12.106], [7.502, 5.591, 18.396], [0.22, 9.717, 17.804], [2.622, 4.424, 22.938], [3.422, 9.726, 23.523], [8.963, 3.733, 21.144], [1.574, 9.726, 19.782], [0.003, 2.619, 21.895], [8.737, 4.25, 19.183], [6.041, 8.157, 22.62], [6.89, 5.996, 23.316], [3.828, 4.328, 21.293], [6.356, 4.394, 21.411], [2.402, 3.721, 17.639], [8.756, 9.529, 22.929], [1.167, 8.366, 22.165], [2.809, 8.082, 19.56], [4.338, 2.321, 19.462], [2.914, 0.852, 19.217], [2.823, 4.12, 19.511], [8.017, 7.63, 22.49], [5.668, 5.805, 15.85], [9.164, 2.678, 23.448], [3.841, 0.318, 17.295], [1.491, 2.754, 23.5], [1.592, 6.18, 23.379], [1.146, 0.762, 21.96], [2.083, 8.581, 17.591], [8.328, 7.45, 19.089], [0.308, 7.927, 13.333], [4.524, 7.407, 18.771], [10.253, 9.858, 21.367], [3.895, 7.798, 21.417], [4.586, 8.351, 16.326], [2.557, 0.205, 15.744], [6.179, 0.065, 23.706], [0.936, 2.943, 16.749], [6.65, 9.943, 15.915], [6.17, 0.901, 17.868], [4.252, 9.76, 19.607], [5.482, 9.401, 17.95], [7.924, 0.734, 18.972], [2.04, 6.265, 20.036], [7.928, 4.322, 22.814], [0.214, 10.032, 15.78], [6.459, 0.947, 21.402], [9.685, 10.301, 19.48], [1.49, 1.015, 17.591], [6.689, 2.761, 23.296], [9.32, 6.054, 22.826], [3.845, 0.949, 21.452], [4.047, 6.036, 23.337], [8.769, 10.44, 15.205], [2.721, 1.144, 23.099], [1.777, 2.481, 20.044], [4.403, 0.712, 14.691], [0.614, 2.854, 13.49], [6.76, 4.054, 14.334], [2.94, 7.787, 16.281], [6.528, 7.761, 11.365], [1.665, 1.81, 15.098], [4.675, 0.88, 12.883], [2.598, 8.462, 12.188], [5.602, 2.739, 18.26], [2.411, 8.757, 14.834], [9.914, 3.355, 17.94], [2.806, 6.093, 16.37], [5.167, 2.52, 12.543], [6.43, 7.878, 15.246], [7.258, 2.756, 19.088], [5.846, 1.092, 15.839], [4.837, 4.484, 18.61], [6.865, 7.777, 17.459], [9.174, 7.96, 12.918], [5.321, 4.152, 15.248]]}, "structure_after_r2SCAN": {"cell_angstrom": [10.5, 10.5, 29.0], "elements": "O O O Si O O O Si Si Si O O O O Si O O O O O O O O O O Si Si O O O Si Si O Si O O Si O O O Si Si Si O Si O O Si O O O O O O O O Si O Si O O Si Si O Si O Si Si O Si O O O Hf O O Hf O O Hf O O O Hf O O Hf Hf Hf O O Hf Hf O O O Hf Hf O O O O O O O Hf O Hf Hf Hf O O O O O O O Hf O O Hf O O Hf O Hf O O O Hf Hf O Hf O O O O O O O O Hf Hf O O Gd O Al O O Al O Al O O O O Gd O Al O O Al Al", "tags": "10011101101011011000001010011010111000100000101001110010001011000011011122122111111212222111221121222212211112121222111122112111111121211222212111111111111111111111", "positions_angstrom": [[7.363, 1.646, 14.662], [8.244, 7.063, 5.294], [1.873, 1.411, 7.113], [2.102, 4.476, 10.848], [3.776, 4.334, 14.491], [2.163, 5.992, 10.235], [1.326, 9.439, 7.382], [7.296, 6.286, 11.148], [10.15, 2.781, 9.72], [7.905, 9.722, 8.589], [7.812, 2.971, 12.289], [9.821, 8.393, 6.572], [8.626, 6.535, 12.03], [1.614, 4.488, 12.339], [4.308, 3.884, 6.502], [1.111, 3.331, 10.134], [5.975, 3.106, 10.098], [9.495, 9.501, 8.919], [7.973, 9.884, 5.379], [5.726, 4.216, 5.779], [7.394, 2.097, 5.646], [3.8, 10.243, 7.607], [9.424, 3.205, 14.53], [7.485, 3.846, 7.696], [7.558, 5.996, 9.548], [7.238, 3.66, 6.083], [0.405, 1.994, 6.862], [1.189, 4.448, 15.062], [6.342, 5.095, 11.706], [1.698, 5.361, 7.849], [1.91, 7.957, 13.376], [2.68, 9.256, 8.23], [3.598, 3.924, 10.614], [2.351, 9.964, 11.346], [9.647, 1.613, 10.774], [7.784, 0.582, 7.709], [1.443, 4.853, 6.319], [3.001, 4.612, 5.808], [5.496, 2.984, 16.279], [8.394, 4.509, 5.304], [8.338, 4.94, 8.554], [3.43, 1.327, 7.503], [1.965, 6.646, 8.788], [0.536, 7.417, 8.845], [6.935, 9.368, 11.381], [4.382, 4.26, 8.106], [9.188, 4.074, 9.64], [0.031, 8.687, 7.975], [7.431, 8.528, 7.551], [2.511, 9.721, 9.764], [2.504, 6.53, 13.789], [6.018, 10.197, 12.387], [0.649, 3.451, 6.226], [0.347, 5.81, 5.515], [6.944, 9.884, 9.854], [4.195, 2.248, 6.415], [9.213, 5.822, 5.83], [9.158, 5.789, 7.457], [6.333, 3.435, 11.689], [9.852, 1.128, 5.982], [0.763, 10.293, 11.539], [9.769, 0.317, 11.77], [8.248, 0.815, 6.155], [3.086, 7.684, 8.17], [8.273, 8.459, 6.136], [10.147, 2.132, 8.258], [2.573, 5.303, 14.889], [4.489, 3.296, 9.442], [3.798, 1.894, 8.975], [7.923, 3.044, 13.959], [9.606, 0.795, 13.29], [8.659, 9.495, 11.692], [8.97, 1.209, 21.182], [5.046, 10.045, 21.882], [6.902, 7.088, 20.53], [3.772, 2.903, 23.08], [5.245, 6.366, 21.57], [9.562, 6.06, 19.601], [8.853, 0.652, 17.03], [5.504, 6.235, 17.554], [8.354, 8.651, 14.208], [9.599, 8.234, 17.702], [9.234, 8.174, 20.73], [2.665, 7.928, 22.826], [7.102, 9.594, 19.105], [0.878, 4.579, 21.387], [5.139, 2.832, 21.54], [7.599, 1.166, 22.718], [0.208, 6.575, 21.37], [3.243, 0.607, 12.022], [7.383, 5.731, 18.153], [0.164, 9.872, 17.614], [2.425, 4.582, 22.689], [3.226, 9.883, 23.275], [8.782, 3.9, 20.905], [1.521, 9.882, 19.548], [-0.193, 2.777, 21.647], [8.627, 4.418, 18.935], [5.845, 8.314, 22.371], [6.694, 6.153, 23.067], [3.632, 4.486, 21.044], [6.16, 4.551, 21.163], [2.319, 3.764, 17.417], [8.559, 9.687, 22.68], [0.971, 8.523, 21.917], [2.701, 8.23, 19.328], [4.326, 2.463, 19.311], [2.845, 1.028, 19.089], [2.695, 4.328, 19.24], [7.82, 7.787, 22.241], [5.626, 5.982, 15.637], [8.968, 2.836, 23.199], [3.769, 0.451, 17.259], [1.294, 2.912, 23.252], [1.396, 6.337, 23.131], [0.949, 0.92, 21.711], [2.004, 8.728, 17.355], [8.182, 7.606, 18.86], [0.351, 7.958, 13.131], [4.386, 7.57, 18.512], [10.057, 10.016, 21.118], [3.699, 7.956, 21.168], [4.498, 8.609, 16.122], [2.574, 0.295, 15.661], [5.983, 0.223, 23.457], [0.832, 3.016, 16.526], [6.7, 10.066, 15.742], [6.118, 1.048, 17.642], [4.23, 9.887, 19.513], [5.397, 9.558, 17.819], [7.874, 0.914, 18.745], [1.906, 6.413, 19.763], [7.732, 4.479, 22.565], [0.159, 10.123, 15.61], [6.262, 1.104, 21.153], [9.634, 10.508, 19.257], [1.417, 1.145, 17.404], [6.493, 2.918, 23.048], [9.124, 6.212, 22.577], [3.649, 1.106, 21.204], [3.85, 6.194, 23.089], [8.735, 10.514, 15.066], [2.525, 1.302, 22.85], [1.724, 2.663, 19.833], [4.446, 0.801, 14.647], [0.661, 2.878, 13.305], [6.924, 4.226, 14.31], [2.906, 7.902, 16.099], [6.565, 7.781, 11.398], [1.697, 1.861, 14.923], [4.754, 0.936, 12.868], [2.678, 8.553, 12.084], [5.527, 2.916, 18.079], [2.358, 8.903, 14.677], [9.878, 3.514, 17.781], [2.866, 6.194, 16.253], [5.291, 2.566, 12.56], [6.327, 8.058, 14.987], [7.191, 2.917, 18.851], [5.907, 1.242, 15.734], [4.713, 4.647, 18.404], [6.717, 7.924, 17.292], [9.201, 7.95, 12.837], [5.389, 4.301, 15.069]]}, "run_times": ["melt and quench of 2 cells with the learned potential PET-MAD, 64 runs (164 atoms): 2,095 to 5,584 s each on 4 vCPUs (AMD EPYC, Intel Xeon).", "r²SCAN relaxation in VASP, 128 runs (164 atoms): 663 to 18,390 s each on 16 vCPUs (AMD EPYC, Intel Xeon).", "HSE06 single point in VASP, 4 runs (164 atoms): 1,049 to 1,639 s each on 16 vCPUs (AMD EPYC, Intel Xeon)."]}